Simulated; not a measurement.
{"formula": "Th3N4", "space_group": "R-3m", "property": "formation and cohesive energy", "units": {"formation energy": "eV per atom", "cohesive energy": "eV per atom"}, "notes": ["The measured volume is a single paper's, mostly at room temperature, and other papers' can differ from it by 1 or 2%.", "These energies are for 0 K, without zero-point motion, and without spin–orbit coupling unless their method names it.", "The starting structure is a measured one from the Crystallography Open Database, with 7 atoms in the primitive cell.", "A method without structure_from relaxed the crystal itself. Its time sums all of its runs on this crystal, with any search of magnetic orders. A method with structure_from starts from that ground state, whose runs its time leaves out, and so does one with relaxed_again_from, which then relaxes the crystal by its own method. Runs on elements and free atoms, which many crystals share, are mostly left out too. Machines differ, so like runs' times can differ severalfold. K-points are counted before symmetry."], "calculated": {"learned potentials": [{"method": "MACE-MPA-0 (a learned potential that was trained on PBE), at its own relaxed structure and not DFT's", "program": "UPET 0.3.1; MACE 0.3.16; ASE 3.30", "values": {"formation energy": -1.619}, "vCPU_hours": 0.22, "longest_run": "The learned potentials MACE-MPA-0, PET-MAD, PET-OMat and PET-OMATPES, relaxation in each (28 atoms): 31 s on 4 vCPUs (Intel Xeon)", "time_is_shared_with": ["PET-MAD", "PET-OMATPES", "PET-OMat"]}, {"method": "PET-MAD (a learned potential that was trained on r²SCAN), at its own relaxed structure and not DFT's", "program": "UPET 0.3.1; MACE 0.3.16; ASE 3.30", "values": {"formation energy": -1.84}, "vCPU_hours": 0.22, "longest_run": "The learned potentials MACE-MPA-0, PET-MAD, PET-OMat and PET-OMATPES, relaxation in each (28 atoms): 31 s on 4 vCPUs (Intel Xeon)", "time_is_shared_with": ["PET-OMATPES", "PET-OMat", "MACE-MPA-0"]}, {"method": "PET-OMat (a learned potential that was trained on PBE), at its own relaxed structure and not DFT's", "program": "UPET 0.3.1; MACE 0.3.16; ASE 3.30", "values": {"formation energy": -1.604}, "vCPU_hours": 0.22, "longest_run": "The learned potentials MACE-MPA-0, PET-MAD, PET-OMat and PET-OMATPES, relaxation in each (28 atoms): 31 s on 4 vCPUs (Intel Xeon)", "time_is_shared_with": ["PET-MAD", "PET-OMATPES", "MACE-MPA-0"]}, {"method": "PET-OMATPES (a learned potential that was trained on r²SCAN), at its own relaxed structure and not DFT's", "program": "UPET 0.3.1; MACE 0.3.16; ASE 3.30", "values": {"formation energy": -1.852}, "vCPU_hours": 0.22, "longest_run": "The learned potentials MACE-MPA-0, PET-MAD, PET-OMat and PET-OMATPES, relaxation in each (28 atoms): 31 s on 4 vCPUs (Intel Xeon)", "time_is_shared_with": ["PET-MAD", "PET-OMat", "MACE-MPA-0"]}], "the local density approximation": [{"method": "LDA", "program": "our DFT code", "notes": ["Its PAW files were made for PBE, and in tests two programs' LDA formation energies typically differed by 0.01 eV per atom, and by 0.02 in oxides."], "values": {"formation energy": -1.871}, "volume_above_measured_percent": -4.5, "vCPU_hours": 0.033, "longest_run": "Our DFT code, LDA single point with band energies (7 atoms, 100 k-points, bands at 81 k-points): 10 s on 4 vCPUs (AMD EPYC)"}], "GGAs": [{"method": "AM05", "program": "VASP 6.6.1", "notes": ["H₂ and N₂ may have been run in smaller boxes in this functional, which moves their energies by about 4 and 3 meV per atom."], "values": {"formation energy": -1.581}, "volume_above_measured_percent": -2.6}, {"method": "BLYP", "program": "our DFT code", "values": {"formation energy": -1.644}, "volume_above_measured_percent": 5.0, "vCPU_hours": 0.047, "longest_run": "Our DFT code, BLYP single point with band energies (7 atoms, 100 k-points, bands at 61 k-points): 11 s on 4 vCPUs (AMD EPYC)"}, {"method": "PBE", "program": "VASP 6.6.1", "values": {"formation energy": -1.583}, "volume_above_measured_percent": 0.7}, {"method": "PBE", "program": "our DFT code", "values": {"formation energy": -1.581}, "volume_above_measured_percent": 0.5, "vCPU_hours": 0.046, "longest_run": "Our DFT code, PBE single point with band energies (7 atoms, 100 k-points, bands at 61 k-points): 10 s on 4 vCPUs (AMD EPYC)"}, {"method": "PBEsol", "program": "our DFT code", "values": {"formation energy": -1.683}, "volume_above_measured_percent": -2.8, "vCPU_hours": 0.041, "longest_run": "Our DFT code, PBEsol single point with band energies (7 atoms, 100 k-points, bands at 81 k-points): 12 s on 4 vCPUs (AMD EPYC)"}, {"method": "PBEsol", "program": "VASP 6.6.1", "values": {"formation energy": -1.692}, "volume_above_measured_percent": -2.5}, {"method": "revPBE", "program": "our DFT code", "values": {"formation energy": -1.453}, "volume_above_measured_percent": 1.8, "vCPU_hours": 0.048, "longest_run": "Our DFT code, revPBE single point with band energies (7 atoms, 100 k-points, bands at 61 k-points): 11 s on 4 vCPUs (AMD EPYC)"}, {"method": "RPBE", "program": "our DFT code", "values": {"formation energy": -1.44}, "volume_above_measured_percent": 2.3, "vCPU_hours": 0.046, "longest_run": "Our DFT code, RPBE single point with band energies (7 atoms, 100 k-points, bands at 61 k-points): 10 s on 4 vCPUs (AMD EPYC)"}], "GGAs with dispersion forces": [{"method": "BEEF-vdW", "program": "VASP 6.6.1", "values": {"formation energy": -1.587}, "volume_above_measured_percent": 1.4}, {"method": "optB86b-vdW", "program": "VASP 6.6.1", "values": {"formation energy": -1.776}, "volume_above_measured_percent": -0.9}, {"method": "optB88-vdW", "program": "VASP 6.6.1", "values": {"formation energy": -1.829}, "volume_above_measured_percent": 0.6}, {"method": "rev-vdW-DF2", "program": "VASP 6.6.1", "values": {"formation energy": -1.756}, "volume_above_measured_percent": -0.7}, {"method": "rVV10", "program": "VASP 6.6.1", "values": {"formation energy": -1.711}, "volume_above_measured_percent": 3.3}, {"method": "vdW-DF-cx", "program": "VASP 6.6.1", "values": {"formation energy": -1.746}, "volume_above_measured_percent": -2.0}, {"method": "vdW-DF2", "program": "VASP 6.6.1", "values": {"formation energy": -1.766}, "volume_above_measured_percent": 7.7}, {"method": "vdW-DF3-opt2", "program": "VASP 6.6.1", "values": {"formation energy": -1.786}, "volume_above_measured_percent": -1.1}, {"method": "BEEF-vdW, with its ensemble's spread", "program": "VASP 6.6.1", "relaxed_again_from": "r²SCAN", "uncertainty_of_the_calculation": {"formation energy": 0.25}, "values": {"formation energy": -1.587}}], "meta-GGAs": [{"method": "LAK", "program": "VASP 6.6.1", "values": {"formation energy": -1.827}, "volume_above_measured_percent": 3.2}, {"method": "MS2", "program": "VASP 6.6.1", "values": {"formation energy": -1.606}, "volume_above_measured_percent": -2.2}, {"method": "OFR2", "program": "VASP 6.6.1", "notes": ["In our tests this functional took one or more elements, which it isn't run on, to energies that seem too low by over 0.1 eV per atom. A compound could do the same."], "values": {"formation energy": -1.785}, "volume_above_measured_percent": -1.9}, {"method": "revTPSS", "program": "VASP 6.6.1", "notes": ["In our tests this functional took one or more elements, which it isn't run on, to energies that seem too low by over 0.1 eV per atom. A compound could do the same."], "values": {"formation energy": -1.626}, "volume_above_measured_percent": -0.9}, {"method": "r²SCAN", "program": "our DFT code", "values": {"formation energy": -1.84, "cohesive energy": 7.12}, "volume_above_measured_percent": 0.2, "vCPU_hours": 0.059, "longest_run": "Our DFT code, r²SCAN relaxation (7 atoms, 100 k-points, 7 steps): 10 s on 4 vCPUs (AMD EPYC)"}, {"method": "r²SCAN", "program": "VASP 6.6.1", "values": {"formation energy": -1.839, "cohesive energy": 7.11}, "volume_above_measured_percent": 0.3}, {"method": "r²SCAN+D4", "program": "our DFT code", "values": {"formation energy": -1.901}, "volume_above_measured_percent": -0.6, "vCPU_hours": 0.052, "longest_run": "Our DFT code, r²SCAN+D4 single point with band energies (7 atoms, 100 k-points, bands at 61 k-points): 12 s on 4 vCPUs (AMD EPYC)"}, {"method": "r²SCAN+rVV10", "program": "our DFT code", "values": {"formation energy": -1.898, "cohesive energy": 7.36}, "volume_above_measured_percent": -0.8, "vCPU_hours": 0.059, "longest_run": "Our DFT code, r²SCAN+rVV10 single point with band energies (7 atoms, 100 k-points, bands at 61 k-points): 11 s on 4 vCPUs (AMD EPYC)"}, {"method": "r²SCAN-L", "program": "VASP 6.6.1", "notes": ["In our tests this functional took one or more elements, which it isn't run on, to energies that seem too low by over 0.1 eV per atom. A compound could do the same."], "values": {"formation energy": -1.796}, "volume_above_measured_percent": 0.3}, {"method": "SCAN", "program": "VASP 6.6.1", "values": {"formation energy": -1.805}, "volume_above_measured_percent": -0.5}, {"method": "r²SCAN+rVV10, corrected for spin–orbit coupling", "program": "our DFT code", "structure_from": "r²SCAN+rVV10", "spin_orbit_shift_from": {"formation energy": "r²SCAN+rVV10+SOC in our DFT code"}, "values": {"formation energy": -1.9}, "vCPU_hours": 0.0078, "longest_run": "Our DFT code, r²SCAN+rVV10+SOC single point with band energies (7 atoms, 64 k-points, bands at 12 k-points): 7 s on 4 vCPUs (AMD EPYC)"}, {"method": "r²SCAN, corrected for spin–orbit coupling", "program": "our DFT code", "structure_from": "r²SCAN", "spin_orbit_shift_from": {"formation energy": "r²SCAN+SOC in our DFT code"}, "values": {"formation energy": -1.841}, "vCPU_hours": 0.012, "longest_run": "Our DFT code, r²SCAN+SOC single point with band energies (7 atoms, 64 k-points, bands at 12 k-points): 11 s on 4 vCPUs (AMD EPYC)"}], "hybrid functionals": [{"method": "B3LYP", "program": "our DFT code", "values": {"formation energy": -1.79}, "volume_above_measured_percent": 3.0, "vCPU_hours": 0.33, "longest_run": "Our DFT code, B3LYP relaxation (7 atoms, 49 k-points, 7 steps): 37 s on 16 vCPUs (Intel Xeon)"}, {"method": "HSE06", "program": "our DFT code", "values": {"formation energy": -1.698}, "volume_above_measured_percent": -1.0, "vCPU_hours": 0.2, "longest_run": "Our DFT code, HSE06 single point with band energies (7 atoms, 100 k-points, bands at 2 k-points): 12 s on 16 vCPUs (AMD EPYC)"}, {"method": "HSE06", "program": "VASP 6.6.1", "values": {"formation energy": -1.707}, "volume_above_measured_percent": -0.9}, {"method": "HSE06+D3", "program": "our DFT code", "values": {"formation energy": -1.794}, "volume_above_measured_percent": -4.1, "vCPU_hours": 0.26, "longest_run": "Our DFT code, HSE06+D3 relaxation (7 atoms, 49 k-points, 7 steps): 41 s on 16 vCPUs (Intel Xeon)"}, {"method": "HSEsol", "program": "our DFT code", "values": {"formation energy": -1.785}, "volume_above_measured_percent": -2.9, "vCPU_hours": 0.79, "longest_run": "Our DFT code, HSEsol relaxation (7 atoms, 49 k-points, 6 steps): 1.8 min on 16 vCPUs (AMD EPYC)"}, {"method": "PBE0", "program": "our DFT code", "values": {"formation energy": -1.738}, "volume_above_measured_percent": -0.9, "vCPU_hours": 0.23, "longest_run": "Our DFT code, PBE0 single point with band energies (7 atoms, 100 k-points, bands at 2 k-points): 18 s on 16 vCPUs (Intel Xeon)"}, {"method": "r²SCAN0", "program": "our DFT code", "values": {"formation energy": -1.91}, "volume_above_measured_percent": -0.6, "vCPU_hours": 0.35, "longest_run": "Our DFT code, r²SCAN0 relaxation (7 atoms, 49 k-points, 5 steps): 38 s on 16 vCPUs (Intel Xeon)"}, {"method": "r²SCANh", "program": "our DFT code", "values": {"formation energy": -1.869}, "volume_above_measured_percent": -0.1, "vCPU_hours": 0.21, "longest_run": "Our DFT code, r²SCANh relaxation (7 atoms, 49 k-points, 5 steps): 22 s on 16 vCPUs (AMD EPYC)"}, {"method": "HSE06, corrected for spin–orbit coupling", "program": "our DFT code", "structure_from": "HSE06", "spin_orbit_shift_from": {"formation energy": "r²SCAN+SOC in our DFT code"}, "values": {"formation energy": -1.699}, "vCPU_hours": 0.17, "H100_GPU_hours": 0.00084, "longest_run": "Our DFT code, HSE06+SOC single point with band energies (7 atoms, 49 k-points, bands at 4 k-points): 36 s on 16 vCPUs (AMD EPYC)"}], "the RPA": [{"method": "RPA", "program": "VASP 6.6.1", "structure_from": "r²SCAN", "uncertainty_of_the_calculation": {"formation energy": 0.26}, "notes": ["In our tests VASP's RPA missed the measured formation enthalpies of seven relaxed compounds of Th, U, Np and Pu by 0.20 eV per atom on average, mostly by binding them too weakly, and r²SCAN by 0.07.", "The RPA's orbitals, r²SCAN's and not PBEsol's, were chosen here partly because they matched measured energies and volumes slightly better, in tests that may have included this crystal."], "values": {"formation energy": -1.55}}]}, "without_a_value": [{"methods": ["revPBE+D3 in our DFT code"]}, {"methods": ["r²SCAN+D3 in our DFT code"]}, {"methods": ["r²SCAN in ABINIT"], "why": "Our set-up doesn't run it."}, {"methods": ["PBE+D3 in our DFT code"]}, {"methods": ["AFQMC on cohesion, on r²SCAN in our DFT code"], "why": "Our set-up doesn't run it: This set-up of AFQMC has no energy for a free atom of Th."}, {"methods": ["diffusion Monte Carlo on cohesion, on r²SCAN in our DFT code"], "why": "Our set-up doesn't run it: This tool has no energy for a free atom of Th."}]}